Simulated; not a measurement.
{"step": "Ru(CH3)Cp(CO)2* → Ru(CH3)(CO)2* + (Cp)*", "covered_by": "H*, 16 in the cell, or 10.1 a nm²", "abbreviations": {"Cp": "cyclopentadienyl, C5H5"}, "face": "Ru(0001)", "about": "Part of a network of reactions for the thermal atomic layer deposition of Ru on itself. The slab was cut from the crystal at rev-vdW-DF2's lattice (a = 2.711, c = 4.276 Å), and is 6.4 Å thick, with its lowest 50% of atoms held. In rev-vdW-DF2's tests of this slab with Cl, CO and an adatom, a finer k-mesh than the energies' moved an energy of adsorption by up to 0.01 eV (0.5%), a wider cell (where the site was the same) by 0.01 eV (0.6%), and more held layers by 0.07 eV (3.3%), where the percentages are of those energies' mean size.", "method": "Plane-wave PAW DFT in our DFT code. rev-vdW-DF2 made the structures and vibrations, from starts that learned potentials proposed, and r²SCAN+rVV10, optB88-vdW and RPBE are single points on those structures. optB88-vdW is close kin to rev-vdW-DF2, so their agreement shows little. RPBE has no dispersion, so it binds large fragments too weakly, to the slab and to each other. A star marks what is adsorbed. Energies are electronic, with no zero-point energy unless they say so. PET-MAD ran with D3 dispersion. The slab is Ru100, with its lowest 50 atoms held, in a cell of 1.59 nm² by 25 Å, with a dipole correction. Its k-mesh is 2×2 shifted for structures and 3×3 shifted for energies, which are extrapolated from a Gaussian smearing of 0.2 eV. Each energy had a search for lower electronic states. rev-vdW-DF2's also tested for a magnet, and the other methods have spin only where it found one. In a bond or a structure the slab's atoms are marked (s) and the layer's (l), and z is from the slab's highest atom under the layer alone. Atoms count as bonded within 1.22 times the sum of their covalent radii plus 0.1 Å, and hollows of different stacking aren't told apart. Wavenumbers are with the slab held still, so by the reduced mass the stretch of a bond to one of its atoms is too low, by up to about half where that atom is much the lighter. The layer is held still too, so the stretch of a heavy atom's bond to one of its light atoms can be several times too low. The layer's copies are spectators, and whatever the equation names is added to them. Every structure has that same count, which stay whole on the slab but are arranged anew, and its energy is taken against the layer alone, as its own search arranged it, which needn't be the lowest way. What is added can squeeze the spectators into the rest of a small cell, which can cost more than on a wide face at this coverage. Only a metal atom that is added, bare or in a complex, may bond to spectators, and not if one of its ligands is their like. Any other bond to one counts as another species, and so as another step. Whether such a layer would form, or last at a process's temperature, isn't tested here. Each reactant and product is at its lowest found, in a cell of its own with the whole layer. But Ru(CH3)Cp(CO)2* was sought by landing the free molecule, so a lower form may lie behind a barrier. A path may pass through such a form, and the values still count from the given one.", "the_layer_alone_in_rev-vdW-DF2": {"copies_by_their_bonds": {"H to 3 Ru": 16}}, "search": "The learned potential PET-MAD began 32 scans, tried tops in 144 further arrangements of the spectators, and refined the lowest. DFT tried 2 of its lowest paths, and a lower one may exist. Moves between sites, of the spectators too, are taken to be faster than the step.", "known_errors": ["Against 15 barriers of small molecules on Ru, Rh, Ir and NiAl, derived from measurements (three are those of functionals that match molecular beams, one of them RPBE), the mean absolute error was 0.41 eV (46% of the mean size) in rev-vdW-DF2, 0.50 (55%) in r²SCAN+rVV10, 0.35 (39%) in optB88-vdW and 0.16 (18%) in RPBE. On average rev-vdW-DF2 put the 7 from the gas 0.56 eV (77%) too low, the 5 splittings on the surface 0.29 eV (31%) too low and the 3 recombinations 0.28 eV (22%) too high. In rev-vdW-DF2, 29 differences between them of over 0.2 eV (0.87 on average) were 58% off, and 86% had the right sign. So rev-vdW-DF2 missed our pass mark (0.2 eV and 25%, with differences under 50% off and 85% right in sign). RPBE met it. Trends between faces are barely tested. No measured case had a halogen, a precursor or a large ligand, or was on Mo or a silicide.", "In all 26 whole reactions that were checked against tabulated enthalpies (of metal halides, carbonyls and RuO₄), all four methods put the way from the gaseous precursor to the film too far uphill, by a mean 1.6 to 1.9 eV a molecule (47% to 57% of the mean size). Their spread doesn't show this error, and how it's shared among the steps is unknown.", "That check is of clean faces. Among spectators only two values were checked, water's binding among O on Ru and CO's barrier to burning among O on Rh (with 0.44 of a layer, against the measured 0.5), and the mean absolute error was 0.18 eV (20% of the mean size) in rev-vdW-DF2, 0.33 (37%) in r²SCAN+rVV10, 0.18 (21%) in optB88-vdW and 0.27 (30%) in RPBE. These are too few for a pass.", "A lower arrangement may exist. A fragment that is no step's reactant has seldom had such a start.", "Of 161 random states and tops on covered faces, a search twice as long from another seed found one lower by over 0.1 eV for 29 (18%), by 1.12 eV at most, and only a higher one for 25. It found one for 1 of the 2 that had none.", "In 14 random cases with no spin in the narrower cells, VASP's r²SCAN+rVV10 gave the saddles' heights over their two ends within 0.008 eV of this program's on average (1.0% of their mean size), and 0.04 eV at worst."], "outcome": "The top is a saddle that was converged on DFT's forces, with a negative curvature along its mode. DFT relaxations from its two sides gave the structures before and after it. Those could stop at 0.05 eV/Å, so either may be a shelf and no true minimum. It's the highest point of a path of several stages, not all of which DFT followed.", "top_above_the_reactants_eV": {"covered": {"rev-vdW-DF2": 0.76, "r²SCAN+rVV10": 0.86, "optB88-vdW": 0.73, "RPBE": 1.02, "range": "0.29 eV, 34% of their mean size (0.13 eV without RPBE)"}, "clean": {"r²SCAN+rVV10": 0.82, "optB88-vdW": 0.68, "RPBE": 0.8}}, "top_above_the_free_molecule_eV": {"covered": {"rev-vdW-DF2": -1.74, "r²SCAN+rVV10": -2.11, "optB88-vdW": -1.61, "RPBE": 0.97, "range": "3.08 eV, 192% of their mean size (0.50 eV without RPBE)", "signs": "differ, but only by RPBE's"}, "clean": {"r²SCAN+rVV10": -2.52, "optB88-vdW": -1.97, "RPBE": 0.38}}, "rise_of_the_top_from_the_clean_face_eV": {"r²SCAN+rVV10": 0.41, "optB88-vdW": 0.36, "RPBE": 0.59, "signs": "agree"}, "entrance": "PET-MAD pressed the molecule through the layer onto the slab and lifted it off in several ways, and DFT relaxed only the highest point of the lowest one or two, with the height of its centre held and springs that keep its bonds from stretching far, which can raise it. A point whose layer then moved by over 0.8 Å is passed over, so the easiest way in may be lower. It lay 2.0 Å from the slab, and at -0.58 eV against the free molecule in rev-vdW-DF2. So no clear barrier over the gas was seen, but the potential may hide one further in. The layer moved by up to 0.3 Å in that relaxation, so a point further in may lie higher.", "rates": {"about": "By transition-state theory, at kT/h over the highest in free energy of the top and the two sides, with no tunnelling, diffusion or count of equivalent paths. Where two fragments meet, a constant is per site, and is to be multiplied by both coverages. The adsorbate's atoms vibrate harmonically on a rigid slab, with imaginary modes and those under 50 cm⁻¹ raised to that, which understates the entropy of what is loosely bound. They leave out the layer's own vibrations and the entropy of its arrangements. The products apart have no energy here, so no rise to them is counted.", "°C": [200, 300, 400], "forward": {"rev-vdW-DF2_zero_point_change_to_the_top_eV": -0.16, "rev-vdW-DF2_prefactor_over_the_top_at_300_°C_per_s": "4.7e+13", "log10_rate_constant_per_s": {"rev-vdW-DF2": [7.1, 8.4, 9.3], "r²SCAN+rVV10": [6.0, 7.5, 8.5], "optB88-vdW": [7.4, 8.6, 9.5], "RPBE": [4.4, 6.1, 7.4], "range": [3.0, 2.5, 2.1], "range_without_RPBE": [1.4, 1.1, 1.0]}}, "from_the_gas": {"about": "Of an ideal gas that is trapped at every collision, and then either leaves or takes this step, on 15 sites a nm². It assumes a free way to where the path begins, which may be a ready hole in the layer, so the real chance may be orders of magnitude lower.", "collisions_per_site_and_s_at_10_Pa": [5200.0, 4800.0, 4400.0], "log10_chance_per_collision_if_the_way_in_is_free": {"rev-vdW-DF2": [0.0, 0.0, 0.0], "r²SCAN+rVV10": [0.0, 0.0, 0.0], "optB88-vdW": [0.0, 0.0, 0.0], "RPBE": [-15.0, -13.3, -12.0], "range": [15.0, 13.3, 12.0], "range_without_RPBE": [0.0, 0.0, 0.0]}}}, "in_rev-vdW-DF2": {"apart": {"Ru(CH3)Cp(CO)2*": "Ru to 3 Ru; C to 3 Ru (×2); O to 1 Ru (×2)"}, "along_the_path": {"before": {"eV_against_the_top_on_the_structures_mesh": -0.04, "parting_Ru1–C12_Å": 2.21, "bonded": "Ru to 3 Ru; C to 2 Ru (×2); C to 1 Ru (×4)"}, "top": {"eV_against_the_top_on_the_structures_mesh": 0.0, "parting_Ru1–C12_Å": 2.32, "bonded": "Ru to 3 Ru; C to 1 Ru (×6)"}, "after": {"eV_against_the_top_on_the_structures_mesh": -0.55, "parting_Ru1–C12_Å": 3.12, "bonded": "Ru to 3 Ru; C to 1 Ru (×7)"}}, "at_the_top": {"bonds_to_the_slab_Å": {"Ru1–Ru(s)": [2.49, 2.67, 2.71], "C6–Ru(s)": [2.32], "C8–Ru(s)": [2.33], "C10–Ru(s)": [2.33], "C14–Ru(s)": [2.35], "C16–Ru(s)": [2.12], "C18–Ru(s)": [2.07]}, "own_bonds_Å": {"Ru1–C2": 2.11, "C6–C8": 1.47, "C8–C10": 1.44, "Ru1–C12": 2.32, "C10–C12": 1.47, "C6–C14": 1.45, "C12–C14": 1.43, "Ru1–C16": 2.01, "C16–O17": 1.18, "Ru1–C18": 2.0, "C18–O19": 1.2}, "bader_charge_e": -0.75, "bader_charges_e": {"Ru1": 0.55, "C2": -0.24, "C6": -0.16, "C8": -0.14, "C10": -0.09, "C12": -0.14, "C14": -0.11, "C16": 0.75, "O17": -1.09, "C18": 0.66, "O19": -1.1}, "work_function_eV": {"the_layer_alone": 5.28, "with_it": 4.93}, "wavenumbers_cm-1": "121i 43 65 77 91 118 124 148 155 166 177 188 196 213 249 291 318 373 380 411 416 463 478 494 531 615 642 698 715 765 774 804 863 887 926 937 1001 1024 1042 1132 1208 1253 1271 1307 1355 1373 1394 1688 1790 2895 2909 2993 3028 3067 3083 3117 3123", "to_the_nearest_spectators_Å": ["H7–H(l) 2.32", "C10–H(l) 2.48", "H15–H(l) 2.55"], "structure_Å": "Ru1 0.00 0.00 2.07; C2 -0.64 -1.40 3.52; H3 0.13 -2.18 3.67; H4 -1.59 -1.87 3.27; H5 -0.76 -0.81 4.44; C6 4.11 -1.51 2.02; H7 4.75 -2.33 2.34; C8 4.51 -0.09 2.11; H9 5.50 0.22 2.44; C10 3.32 0.67 2.40; H11 3.35 1.66 2.86; C12 2.22 -0.27 2.70; H13 1.65 -0.14 3.64; C14 2.69 -1.57 2.33; H15 2.20 -2.50 2.64; C16 -1.85 0.78 2.17; O17 -2.63 1.10 2.99; C18 0.73 1.84 1.82; O19 0.92 2.71 2.62; Ru(s) -0.19 -1.32 -0.03; Ru(s) -1.57 0.96 0.07; Ru(s) 1.14 1.11 -0.07; Ru(s) 5.19 -1.34 -0.02; Ru(s) 3.83 0.95 0.15; Ru(s) 2.52 -1.37 0.00; H(l) 6.63 -2.13 0.99; H(l) 3.91 2.61 0.98; H(l) 2.49 -4.46 1.03"}}, "notes": ["On the clean face, the reactants are still whole on both sides of the saddle, so it only changes how they're bound.", "The two faces' tops are bound in unlike ways, so their difference includes a change of path."], "doubts": ["Some of these results are doubtful; see the notes after them."], "notes_on_the_results": {"doubts": ["On PET-MAD 16 of 112 starts of Ru(CH3)Cp(CO)2* on the clean face broke up, so it may split as it lands. Its state is only the lowest that stayed whole."]}, "run_times": ["a search for a fragment's layers with the learned potential PET-MAD (138 atoms): 2,236 s on 16 vCPUs (AMD EPYC).", "anneals by molecular dynamics, and relaxations with a learned potential, and not DFT (116 atoms): 110 s on one shared H100.", "relaxations with a learned potential, and not DFT (116 atoms): 1 s on one shared H100.", "rev-vdW-DF2 relaxation of a slab in our DFT code, 5 runs (116 atoms): 65 to 196 s each on 16 vCPUs (AMD EPYC, Intel Xeon).", "rev-vdW-DF2 single point on a slab in our DFT code, with a search for lower electronic states, 4 runs (116 to 135 atoms): 39 to 1,589 s each on 16 vCPUs (AMD EPYC, Intel Xeon).", "a search for a fragment's poses with the learned potential PET-MAD (119 atoms): 1,992 s on 16 vCPUs (Intel Xeon).", "a search for a step's saddles with the learned potential PET-MAD, 2 runs (119 to 135 atoms): 4,198 to 5,916 s each on 16 vCPUs (AMD EPYC, Intel Xeon).", "a search for a fragment's poses among spectators with the learned potential PET-MAD (135 atoms): 1,352 s on 16 vCPUs (Intel Xeon).", "rev-vdW-DF2 search for a saddle and its ends in our DFT code, with the learned potential PET-MAD choosing the steps (135 atoms): 2,064 s on 16 vCPUs (AMD EPYC).", "r²SCAN+rVV10 single point on a slab in our DFT code, with a search for lower electronic states, 2 runs (116 to 135 atoms): 365 to 619 s each on 16 vCPUs (AMD EPYC, Intel Xeon).", "optB88-vdW single point on a slab in our DFT code, with a search for lower electronic states, 2 runs (116 to 135 atoms): 90 to 147 s each on 16 vCPUs (AMD EPYC).", "RPBE single point on a slab in our DFT code, with a search for lower electronic states, 2 runs (116 to 135 atoms): 61 to 94 s each on 16 vCPUs (AMD EPYC).", "rev-vdW-DF2 force constants of an adsorbate by finite differences in our DFT code, 4 runs (135 atoms): 902 to 1,152 s each on 16 vCPUs (AMD EPYC)."]}